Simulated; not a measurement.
{"formula": "Pa2OF8", "space_group": "C2/m", "property": "electric field gradients and quadrupole couplings", "method": {"name": "r²SCAN", "program": "dft", "known_error": "In our tests on 74 crystals, 83 quadrupole couplings of various elements lay typically 10% from the measured ones, and within 25% four times in five, though small ones can be far off."}, "notes": ["The gradients are for atoms at rest. Vzz is the tensor's principal value of largest size. A coupling is the size of eQVzz/h, for the isotope's tabulated quadrupole moment Q (Stone, IAEA, INDC(NDS)-0833, 2021). A site's number counts its element's sites in the structure's order. The gradients are calculated with harder PAW data than usual, which can change the gradients at elements other than Pa by about a tenth.", "Spin–orbit coupling is left out, which can move the gradients at and beside Pa. In our tests it moved some heavy elements' by next to nothing, and Bi's in Bi₂Se₃ by over half.", "The remaining notes are on the crystal's structure and ground state.", "Few compounds of Pa have been made, so a missing competing phase is likelier than usual.", "Where empty 5f levels set the gap, that in r²SCAN can be far narrower than a hybrid functional's, and we haven't tested it against measurement.", "With spin–orbit coupling a gap in r²SCAN is usually too narrow, so it needn't be nearer the real one than the gap without."], "values": {"sites": {"Pa": {"Vzz_1e21_V_per_m2": -25.1, "asymmetry": 0.02, "Vzz_axis": "towards a neighbouring O"}, "O": {"Vzz_1e21_V_per_m2": 2.96, "asymmetry": 0.36, "isotope": "17O", "quadrupole_coupling_size_MHz": 1.83, "highest_NQR_line_MHz": 0.537}, "F1": {"Vzz_1e21_V_per_m2": 7.94, "asymmetry": 0.07}, "F2": {"Vzz_1e21_V_per_m2": 3.24, "asymmetry": 0.36}, "F3": {"Vzz_1e21_V_per_m2": 5.11, "asymmetry": 0.48}}}, "structure": {"cell": {"a": 9.861, "b": 7.646, "c": 4.488, "beta": 92.43}, "sites": [["Pa", "4i", 0.2097, 0, 0.0524], ["O", "2a", 0, 0, 0], ["F", "4i", 0.1626, 0, 0.5455], ["F", "4i", 0.3968, 0, 0.2524], ["F", "8j", 0.1712, 0.2781, 0.1933]], "relaxed_in": "r²SCAN", "starting_structure": "a calculated one from the Alexandria database"}, "ground_state": {"method": "r²SCAN", "program": "dft", "energy_above_hull_meV_per_atom": 24, "magnetic_order": "none"}, "run_times": {"this_property": ["r²SCAN single point with electric field gradients (11 atoms, 224 k-points, 800 eV cutoff): 90 s on 4 vCPUs (AMD EPYC)."]}}